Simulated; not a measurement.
{"property": "migration barrier, by several methods", "host": "Al2O3", "host_structure": "corundum", "defect": "interstitial Hf", "charge": 2, "unpaired_electrons": 0, "definition": "The highest point of the lowest path that was found on which the guest can travel without end in at least one direction, counted from the defect's lowest form (a form is a relaxed local minimum), at a fixed charge and spin. As for diffusion in equilibrium, the path needn't pass through that form, though a guest that starts there has to get out of it first. The guest may take a host atom's site while that atom stays beside it (within 3.3 Å for the lowest form, unless the path has a lower one, and about 4.7 Å on the way, or 0.3 Å more in the larger cell). It leaves out the energy to form the defect, and any trapping at others. That path is r²SCAN's, for travel along [0 0 1]. A rough first look in r²SCAN tried the charges +4, +3 and +2. This one was taken as the lowest of those over part of the gap. It needn't be the stable one at a given Fermi level.", "in_every_method": "The structures are r²SCAN's, in fixed supercells on the host's r²SCAN lattice, and the other methods' values are at those. A method shares the doubts of those that it builds on. There is no zero-point, thermal or spin–orbit term, and the two functionals have no added dispersion term. The values are for supercells with no spin polarisation, and a state with opposite moments on two parts of the defect can be lower. A charged cell has a uniform background, and no correction, which would nearly cancel in a barrier.", "check_against_measurements": "The only measured barriers of interstitials in oxides were of H, Li and He in TiO₂, SnO₂ and In₂O₃. The methods agreed far better with each other than with those. The search can miss a lower form or path, which no later method would mend, and a measured barrier can include trapping or be along a harder direction.", "methods": [{"method": "r²SCAN", "program": "dft", "how": "Plane-wave PAW DFT, on the host's r²SCAN lattice, with the supercell fixed and all atoms free. Forms were relaxed from many starts and joined by climbing-image elastic bands, in r²SCAN at 420 eV, in 80 sites with one mean-value k-point. The search then went on from its low forms and hops in 270 sites with the Γ point. In all it took 136 relaxations and 121 bands in r²SCAN. r²SCAN's barrier is from single points on the deciding structures, at 520 eV with one mean-value k-point. Those runs were made earlier, and aren't among the times below.", "known_error": "It missed 5 measured barriers in oxides by 0.42 eV on average (at worst 1.16 too low).", "barrier_eV": 2.94}, {"method": "HSE06", "program": "dft", "how": "r²SCAN's value, plus the change from r²SCAN to HSE06 in self-consistent single points, in 80 sites at 520 eV with one mean-value k-point.", "known_error": "It missed 5 measured barriers in oxides by 0.44 eV on average (at worst 1.17 too low).", "barrier_eV": 2.85}, {"method": "RPA+ on r²SCAN's orbitals", "program": "dft", "how": "r²SCAN's value, plus the change from r²SCAN to exact exchange with random-phase correlation and a local short-range correction, evaluated once on r²SCAN's orbitals. That is for the whole cell of 80 sites at 500 eV, without the cores' correlation, at the one k-point (½, ½, 0).", "known_error": "It missed 5 measured barriers in oxides by 0.47 eV on average (at worst 1.16 too low). Another k-point moved its change by up to 0.24 eV in a test with a small gap, and by 0.03 or less in four others.", "barrier_eV": 2.85, "each_run_with_its_scf": ["6.0 minutes on 32 vCPUs, with 14 GiB", "4.5 minutes on 32 vCPUs, with 14 GiB"]}, {"method": "RPA+ on HSE06's orbitals", "program": "dft", "how": "HSE06's value, plus the change from HSE06 to exact exchange with random-phase correlation and a local short-range correction, evaluated once on HSE06's orbitals. That is for the whole cell of 80 sites at 500 eV, without the cores' correlation, at the one k-point (½, ½, 0).", "known_error": "It missed 5 measured barriers in oxides by 0.47 eV on average (at worst 1.16 too low). Other k-points moved its change by up to 0.05 eV in five hops in Si and Ge.", "barrier_eV": 2.88, "each_run_with_its_scf": ["7.9 minutes on 32 vCPUs, with 20 GiB", "8.0 minutes on 32 vCPUs, with 20 GiB"]}, {"method": "CCSD(T) embedded in RPA+", "program": "dft", "how": "The value in RPA+ on HSE06's orbitals, plus the change when coupled cluster with singles, doubles and perturbative triples replaces it for a region around the defect, in the same cell and at the same k-point. It keeps about 8 to 11 virtual natural orbitals for each occupied one, with an MP2 correction for more. The rest of the crystal stays in RPA+.", "known_error": "It missed 5 measured barriers in oxides by 0.46 eV on average (at worst 1.13 too low). A larger region or more virtual orbitals moved it by up to 0.03 eV in five simple closed-shell hops.", "why_null": "It wasn't run, since a region of whole shells, with all the nearest neighbours of the atoms that change, would have over about 48 occupied orbitals, the limit that was set for these machines' memory.", "barrier_eV": null}], "structures": {"about": "r²SCAN's places in the smaller cell, in Å, of the atoms near the change, at the minimum and then at the saddle, where like atoms are paired by nearness. The saddle needn't lie beside the minimum, so the arrows needn't show a single hop, and an atom's periodic image may be nearer to the guest than the place that is shown.", "unit_cell_ang": [[4.759, 0.0, 0.0], [-2.379, 4.121, 0.0], [0.0, 0.0, 12.995]], "supercell_ang": [[4.759, 8.242, 0.0], [-4.759, 8.242, 0.0], [0.0, -5.495, 8.663]], "atoms": ["Hf 0.00 0.00 0.00 → -0.04 -0.08 -0.80", "Al 0.00 0.00 -2.49 → -1.03 -0.11 -3.03", "O -0.70 1.34 -3.70 → -0.77 1.45 -3.77", "O -0.82 -1.27 -3.70 → -0.70 -1.44 -4.12", "O 0.75 -1.49 -1.65 → 0.90 -1.71 -1.57", "O 0.91 1.40 -1.65 → 0.94 1.50 -1.60", "O -1.67 0.10 -1.65 → -1.98 0.32 -1.48", "O 1.51 -0.07 -3.70 → 1.67 -0.11 -3.81", "O 1.88 0.01 0.53 → 1.52 0.04 0.65", "O -0.94 -1.63 0.53 → -0.74 -1.39 0.64", "O -0.94 1.63 0.53 → -0.79 1.30 0.68", "O -3.10 -0.11 -3.74 → -2.92 -0.10 -3.68", "Al 0.00 0.00 -4.89 → 0.26 -0.03 -4.96", "Al -2.44 -1.42 -2.41 → -2.59 -1.63 -2.25", "Al -2.45 1.39 -2.92 → -2.64 1.60 -2.76", "Al 0.00 0.00 2.45 → 0.04 0.02 1.96", "Al -2.38 -1.35 -5.07 → -2.32 -1.40 -5.16", "Al 0.00 2.83 -2.41 → 0.00 2.82 -2.44", "Al 2.45 -1.41 -2.41 → 2.44 -1.40 -2.47", "Al -0.02 -2.89 -0.29 → 0.03 -2.86 -0.25", "Al 0.02 -2.81 -2.92 → 0.08 -2.77 -2.94", "Al 2.43 1.42 -2.92 → 2.37 1.38 -2.94", "Al 2.51 1.42 -0.29 → 2.38 1.40 -0.26", "Al -2.49 1.46 -0.29 → -2.45 1.42 -0.11", "O -1.47 -0.03 -5.97 → -1.39 -0.01 -5.99", "O -1.47 -2.80 -1.68 → -1.45 -2.79 -1.56", "Al -2.43 -1.43 1.45 → -2.40 -1.40 1.44", "Al 2.45 -1.39 1.45 → 2.40 -1.38 1.43", "Al -0.02 2.82 1.45 → 0.00 2.78 1.45", "O 3.15 0.13 -1.67 → 3.05 0.12 -1.60", "O -1.69 2.67 -1.68 → -1.66 2.70 -1.61"]}, "run_times": ["r²SCAN single point, in the DFT code, 2 runs (81 atoms): 7 to 8 s each on 16 vCPUs (AMD EPYC).", "HSE06 single point, in the DFT code, 2 runs (81 atoms): 23 to 24 s each on 16 vCPUs (AMD EPYC).", "RPA+ single point on r²SCAN's orbitals, in the DFT code, 2 runs (81 atoms): 273 to 364 s each on 32 vCPUs (AMD EPYC).", "RPA+ single point on HSE06's orbitals, in the DFT code, 2 runs (81 atoms): 477 to 483 s each on 32 vCPUs (AMD EPYC)."]}